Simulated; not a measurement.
{"formula": "CrF4", "space_group": "I4_1md", "property": "relaxed structure and formation energy", "method": {"name": "r²SCAN+U (U = 1 eV on Cr)", "program": "dft", "known_error": "On oxides and halides with a U in our tests, it missed measured formation enthalpies by 0.03 eV per atom and volumes by 1% on average. Its competing phases and elements may have used any of our builds. Put on one zero, their energies agreed within 0.13 meV per atom in nine of ten, but about one magnetic run in fifty ended in another state."}, "notes": ["The hull is built from a list of measured and predicted phases of these elements, in the same method. Most of those were relaxed by a learned potential and then loosely by DFT, which in a few left the potential's cell as it was.", "The energies of the metals with a U, and of O₂, F₂ and Cl₂, each have a shift that is fitted to measured formation enthalpies.", "In our tests on fluorides of Cr and Co, the method favoured the metal's higher valence by about 0.2 eV per metal atom, which bears on the energy above the hull.", "A label such as F1 counts that element's sites, in the structure's order.", "The formation energy is relative to Cr's fitted energy and F₂'s fitted energy.", "In our tests on five chlorides and bromides, the gap in r²SCAN with a U was up to 1.5 eV too narrow. We have tested no fluoride, whose gap may be several eV too narrow.", "r²SCAN+U can choose the wrong magnetic order, or give one to a crystal that really has none."], "caution": "Some of these results are doubtful; see the notes after them.", "values": {"formation_energy_eV_per_atom": -2.595, "energy_above_hull_meV_per_atom": 12, "band_gap_eV": 1.29, "gap_is_direct": true, "least_direct_gap_eV": 1.29, "density_g_per_cm3": 3.56, "volume_Å3_per_atom": 11.95, "magnetic_order": "antiferromagnetic", "kind_of_order_is_decided_in_this_method": true, "net_moment_μB_per_formula_unit": 0.0, "dimensions_of_bonding": 3, "is_polar": true, "nearest_neighbours_Å": {"Cr–F": 1.71}, "neighbours": {"Cr": "6 F (2 at 1.71, 2 at 1.91 and 2 at 1.93 Å, the nearest two 100° apart) [CrF₆ octahedron, uneven bonds, angles 81 to 100°]", "F1": "2 Cr at 1.91 and 1.93 Å (131° apart)", "F2": "1 Cr at 1.71 Å"}, "shortest_distances_of_other_pairs_Å": {"Cr–Cr": 3.5}, "lowest_mixture_of_other_formulas": [{"formula": "CrF5", "space_group": "Pbcm", "share_of_atoms": 0.6, "formation_energy_eV_per_atom": -2.297, "structure_is_from": "the Materials Project"}, {"formula": "CrF3", "space_group": "R-3c", "share_of_atoms": 0.4, "formation_energy_eV_per_atom": -3.044, "structure_is_from": "the Materials Project"}], "energy_above_that_mixture_meV_per_atom": 1}, "measured": ["Measured on CrF4 (amorphous): density 2.89 g/cm³.", "Measured on CrF4 (phase not stated): formation enthalpy -286.5 kcal/mol (298 K).", "Measured on CrF4 (phase not stated): formation enthalpy -298 kcal/mol (298 K).", "Measured on CrF4 (C2/c): volume 12.42 Å³/atom (diffraction)."], "structure": {"cell": {"a": 6.328, "c": 5.967}, "sites": [["Cr", "4a", 0, 0, 0], ["F", "8b", 0, 0.1975, 0.2465], ["F", "8b", 0, 0.2071, 0.8168]], "relaxed_in": "r²SCAN+U (U = 1 eV on Cr)", "before_relaxation": {"source": "a calculated one from the Open Quantum Materials Database", "space_group": "Fdd2", "cell": {"a": 8.598, "b": 9.067, "c": 5.262}, "sites": [["Cr", "8a", 0, 0, 0], ["F", "16b", 0.1184, 0.0853, 0.2705], ["F", "16b", 0.1219, 0.085, 0.7829]]}}, "notes_on_the_results": {"notes": ["DFT reaches this structure both by itself and after a learned potential has taken the relaxation's first steps. No distortion of lower symmetry was looked for, except any that an order of spins or orbitals brings, so the crystal may be unstable against one.", "The crystal's relaxation began in space group Fdd2 with 10 atoms in the primitive cell, and ended within 0.03 Å of the higher symmetry of space group I4_1md.", "Through its 6 F, Cr shares corners with 4 Cr (Cr–F–Cr 131°).", "The crystal lies 12 meV per atom above another structure of this formula, a measured one (COD 1535142) in space group C2/c. That structure has a formation energy of −2.607 eV per atom and 12.5 Å³ per atom, and is listed with 40 atoms in its primitive cell. On its own mesh of k-points, that structure's gap is 1.4 eV in r²SCAN+U (a full calculation may find another magnetic order, and a gap that differs by about 1 eV).", "Occupations of the d shells' natural orbitals, out of 1 for each spin, with U = 1 eV on Cr: Cr, majority 0.97, 0.96, 0.37, 0.32, 0.28 and minority 0.30, 0.26, 0.20, 0.15, 0.13.", "The electrons with a U may settle in several states, and this is the lowest that a search found in this cell.", "The band gap is direct, at the zone-boundary point k = (1, 0, 0). The conduction bands are as low at Γ, to within 0.01 eV. Here k is in the reciprocal axes of the conventional cell."]}, "run_times": {"relaxation_and_ground_state": ["The learned potential PET-OMat, first guess at the structure, which DFT may not use (10 atoms): 6 s on 4 vCPUs (AMD EPYC).", "r²SCAN+U single point, 14 runs: from 6 s (10 atoms, 4×4×4 k-mesh, light settings) to 29 s (10 atoms, 6×6×6 k-mesh, spin-polarised, light settings) on 4 vCPUs (Intel Xeon), summing to 3.4 min.", "r²SCAN+U single point, 5 runs (20 atoms, spin-polarised, light settings): from 8 s (32 k-points) to 14 s (108 k-points) on 16 vCPUs (Intel Xeon), summing to 56 s.", "r²SCAN+U search for the lowest filling of the orbitals, 3 runs (10 atoms, 3×3×3 k-mesh, spin-polarised, light settings): 12 to 67 s each on 4 vCPUs (Intel Xeon), summing to 2.3 min.", "r²SCAN+U relaxation, 3 runs (10 atoms, spin-polarised): from 17 s (72 k-points, 2 steps) to 47 s (72 k-points, 10 steps) on 4 vCPUs (Intel Xeon), summing to 1.7 min.", "r²SCAN+U relaxation, 3 runs (10 atoms, spin-polarised): from 14 s (7×7×7 k-mesh, 2 steps) to 23 s (72 k-points, 8 steps) on 16 vCPUs (Intel Xeon), summing to 54 s.", "r²SCAN+U single point with band energies, 2 runs (10 atoms, 7×7×7 k-mesh, spin-polarised): 13 s (bands at 13 k-points) and 17 s (bands at 151 k-points) on 16 vCPUs (Intel Xeon).", "Together these used 67 vCPU-minutes."]}}